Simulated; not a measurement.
{"what": "Modifying a surface, as before an etch: added O, on bare Nb(100)", "coverage": "2 O atoms in the cell, which is 2.3 per nm², or 1/4 for each (1×1) cell of the unreconstructed face", "series": "The coverage changes, through 1, 2, 4, 6, 8, 12, 16 and 24 in the cell.", "method": "Plane-wave PAW DFT in our DFT code, with a smooth cutoff centred on 570 eV, a shifted 4×4 mesh, a dipole correction, and Gaussian smearing of 0.2 eV, extrapolated to zero. Slabs and gases were relaxed in r²SCAN+rVV10. RPBE and rev-vdW-DF2 are single points on the r²SCAN+rVV10 structures and lattice, and of those only rev-vdW-DF2 has dispersion. The cell keeps the untreated lattice, so a modified layer can be strained. Energies have no zero-point, thermal or spin–orbit terms, and none is a barrier. Each slab's energy had a search for lower electronic states, spin-polarised ones included. Each gas is the lowest of a few shapes, in each functional's own lowest spin, which needn't be the measured ground state.", "starting_surface": "Nb₅₆, over 86.8 Å². The slab was cut from the bulk crystal, with 7 atomic layers. The lowest 2 are held at the bulk's places.", "search": "Basin hopping with short anneals, on the learned potentials PET-MAD-XS and PET-MAD-S (1.6), which have no spin, tried 7,339 structures, with the added atoms on the surface, in its bonds and beneath it. The surface's own atoms could move, but none was added or lost. A structure didn't count if a molecule had come off, if two like added atoms had bonded, if one lay among the held atoms, or if it stood over 6 Å above the starting top. DFT calculated 16 of them and relaxed 5, with PET-MAD-S choosing the optimiser's steps. The lowest in this cell needn't be the real surface's form, nor one that it can reach.", "known_errors": "This kind's check against measurements passed for structures, and missed for energies and levels. In r²SCAN+rVV10, 25 bond lengths of adatoms on metals, Si and Ge were off by a mean 1.3% (0.03 Å), and the commonest site was right in all 30 layers, though for I on Ni(100) the lowest structure was a rebuilt one, and not the measured overlayer. It overbound H, O, Cl and I on metals by a mean 12% of the bond to the free atom (0.41 eV in 14 cases, against a mark of 8%), and by 28% in the four with a halogen. On those 14, rev-vdW-DF2 erred by 12% and RPBE by 5%. They take the lowest calculated coverage, which can be below the measured one. In r²SCAN+rVV10, eight changes of a work function, ionisation energy or electron affinity were off by a mean 38% (0.51 eV, against a mark of 25%), and 11 of 12 measured signs were right. The largest error was 87% (2.6 eV), for O on diamond, where the search found a rebuilt layer that the real surface needn't have. Against nine measured enthalpies of reactions among main-group gases, the bare electronic energies were off by a mean 2% (0.16 eV) in r²SCAN+rVV10, 8% in RPBE, 5% in rev-vdW-DF2 and 2% in HSE06. Against four of tungsten's fluorides, which also lack spin–orbit coupling, r²SCAN+rVV10 overbound by a mean 7% (0.9 eV). Removal energies haven't been checked against measurements, and aren't etch rates. They can jump by several eV between coverages, with how well the hole heals. Of about 1,600 whose remaining atoms another calculation also reached, a fifth were over 10% lower with the rest in its lowest known form. RPBE's removal energies can be far below the others'. In one test each on Si, TiN and HfO₂, relaxing the slabs in RPBE at its own volume raised them by 1, 5 and 19% (up to 0.65 eV), which closed under a fifth of that difference. A second search, twice as hard and from another seed, ended over 0.05 eV a cell above or below the first in 3 of 78 plain overlayers, and in 33 of 76 rebuilt layers. Those 33 differed by a median 3% of the mean reaction energy (0.04 eV), and four by over 10%. On the same structures and one k-point, VASP differed from our DFT code by a mean 0.7% in both 173 reaction energies (0.01 eV) and 100 removal energies (0.03 eV).", "doubts": ["Some of these results are doubtful; see the notes after them."], "lowest_structure_in_r²SCAN+rVV10": "The added atoms lie on the surface, and break none of its back bonds.", "reaction_energies_eV (negative is downhill)": [{"reaction": "1/2 O₂(g) → O(surface)", "mean_from_the_starting_surface": {"r²SCAN+rVV10": -5.4, "RPBE": -4.62, "rev-vdW-DF2": -5.14}, "methods_on_its_sign": "they agree", "mean_from_1_to_2_in_the_cell": {"r²SCAN+rVV10": -5.4, "RPBE": -4.62, "rev-vdW-DF2": -5.16}}, {"reaction": "O(g) → O(surface)", "mean_from_the_starting_surface": {"r²SCAN+rVV10": -8.23, "RPBE": -7.51, "rev-vdW-DF2": -8.23}, "methods_on_its_sign": "they agree"}, {"reaction": "H₂O(g) → O(surface) + H₂(g)", "mean_from_the_starting_surface": {"r²SCAN+rVV10": -2.92, "RPBE": -2.26, "rev-vdW-DF2": -2.72}, "methods_on_its_sign": "they agree"}], "taking_off_an_atom": {"about": "The energy to take one atom of the surface into the gas, alone or with ligands from within 5 Å. PET-MAD-S ranked up to 12 unlike atoms that have enough within that reach, mostly with only their own and the nearest others, and DFT relaxed what the easiest of those left behind. That had no further search, so each value is an upper bound on its reaction's energy in this cell. A lone atom was taken from a modified site. Bonds and moves are net changes, since a like atom can drop into the hole. Only these products were tried.", "from_this_surface": [{"leaves_as": "Nb(g)", "its_unpaired_electrons_in_r²SCAN+rVV10": 5, "energy_eV": {"r²SCAN+rVV10": 7.04, "RPBE": 6.41, "rev-vdW-DF2": 7.58}, "methods_on_the_sign": "they agree", "bonds_cut": {"Nb–Nb": 6, "Nb–O": 1}, "atoms_tried": 6, "largest_move_of_the_rest_Å": 0.21, "doubts": ["Some of these results are doubtful; see the notes after them."], "notes_on_the_results": {"doubts": ["It's magnetic in r²SCAN+rVV10 (1.1 μB over all atoms) but hardly or not at all in RPBE, so that may be r²SCAN's known excess of magnetism."]}}, {"leaves_as": "NbO₂(g)", "its_unpaired_electrons_in_r²SCAN+rVV10": 1, "energy_eV": {"r²SCAN+rVV10": 9.14, "RPBE": 6.84, "rev-vdW-DF2": 8.42}, "methods_on_the_sign": "they agree", "bonds_cut": {"Nb–Nb": 4, "Nb–O": 8}, "its_ligands": "It had 1 of its 2 ligands, and took 1 from other atoms.", "atoms_tried": 9, "largest_move_of_the_rest_Å": 0.31, "doubts": ["Some of these results are doubtful; see the notes after them."], "notes_on_the_results": {"doubts": ["It's magnetic in r²SCAN+rVV10 (2.4 μB over all atoms) but hardly or not at all in RPBE, so that may be r²SCAN's known excess of magnetism."]}}], "from_the_starting_surface": [{"leaves_as": "Nb(g)", "its_unpaired_electrons_in_r²SCAN+rVV10": 5, "energy_eV": {"r²SCAN+rVV10": 7.13, "RPBE": 6.56, "rev-vdW-DF2": 7.65}, "methods_on_the_sign": "they agree", "bonds_cut": {"Nb–Nb": 4}, "atoms_tried": 3, "largest_move_of_the_rest_Å": 0.21, "doubts": ["Some of these results are doubtful; see the notes after them."], "notes_on_the_results": {"doubts": ["It's magnetic in r²SCAN+rVV10 (2.5 μB over all atoms) but hardly or not at all in RPBE, so that may be r²SCAN's known excess of magnetism."]}}]}, "the_modified_layer": {"about": "All in r²SCAN+rVV10, as means over each group. For the surface's own atoms, two numbers are the values before and after the modification. Bonds are judged by distance. A back bond joins two of the starting surface's atoms, other than H and terminal groups, and counts as broken once it's 25% longer or another atom has gone into it. ICOHP (more negative for a stronger covalent bond, and not a bond energy) and the bond order ICOBI come from our DFT code's own, still provisional projection, and compare only between bonds of the same elements. Bader's charges are left out where their basins are in doubt. Löwdin's depend on the projection, and show only trends.", "added_atoms": [{"atoms": "1 O, bonded to 4 Nb", "height_over_those_Å": 0.98, "Bader_charge_e": -1.31, "Löwdin_charge_e": -0.7, "O–Nb": {"length_Å": 2.181, "range_Å": [2.08, 2.28], "ICOHP_eV": -3.11, "ICOBI": 0.42}}, {"atoms": "1 O, bonded to 5 Nb", "height_over_those_Å": 0.89, "Bader_charge_e": -1.34, "Löwdin_charge_e": -0.69, "O–Nb": {"length_Å": 2.22, "range_Å": [2.16, 2.28], "ICOHP_eV": -2.64, "ICOBI": 0.34}}], "lowest_and_highest_added_atom_over_the_starting_top_Å": [0.63, 0.66], "mean_distance_to_the_nearest_like_added_atom_Å": {"O": 4.13}, "the_surface's_atoms": [{"atoms": "7 Nb, bonded to 1 O of the added atoms", "rise_Å": 0.01, "Bader_charge_e": [-0.07, 0.23], "change_of_Löwdin_charge_e": 0.18, "back_bonds_an_atom": {"before": 5.9, "kept": 5.9, "new": {"Nb": 0.6}}, "kept_back_bonds": {"to": "Nb", "length_Å": [2.808, 2.849], "ICOHP_eV": [-2.04, -1.85], "ICOBI": [0.587, 0.53]}}, {"atoms": "1 Nb, bonded to 2 O of the added atoms", "rise_Å": 0.16, "Bader_charge_e": [-0.1, 0.6], "change_of_Löwdin_charge_e": 0.36, "back_bonds_an_atom": {"before": 4.0, "kept": 4.0}, "kept_back_bonds": {"to": "Nb", "length_Å": [2.745, 2.87], "ICOHP_eV": [-2.28, -1.66], "ICOBI": [0.658, 0.475]}}], "broken_back_bonds_in_the_cell": 0, "the_cell's_net_and_summed_absolute_moments_μB": {"before": [0.0, 4.4], "after": [-0.11, 2.8], "note": "2.2 of that last sum lies on the held atoms at the slab's back, and not in the modified layer."}}, "levels_eV": {"work_function_before_and_after": {"r²SCAN+rVV10": [3.66, 3.44], "RPBE": [3.42, 3.23], "rev-vdW-DF2": [3.86, 3.68]}, "its_change": {"r²SCAN+rVV10": -0.22, "RPBE": -0.19, "rev-vdW-DF2": -0.19}}, "other_structures": {"others_that_r²SCAN+rVV10_relaxed_to_within_0.01_to_0.2_eV_a_cell": 2, "some_with_other_sites_or_bonds (which needn't be the next lowest)": [{"r²SCAN+rVV10_energy_above_this_one_eV_a_cell": 0.03, "added_atoms": "2 O bonded to 5 Nb. Broken bonds of the surface's own: 0."}, {"r²SCAN+rVV10_energy_above_this_one_eV_a_cell": 0.42, "added_atoms": "1 O bonded to 3 Nb; 1 O bonded to 5 Nb. Broken bonds of the surface's own: 2."}]}, "structure": {"about": "Relaxed in r²SCAN+rVV10, in Cartesian Å, and without its 32 deepest atoms.", "cell": [[9.317, 0.0, 0.0], [0.0, 9.317, 0.0], [0.0, 0.0, 29.0]], "added": ["O 6.59 2.33 12.37", "O 2.47 2.33 12.34"], "others": ["Nb 4.58 2.33 11.87", "Nb 2.40 0.18 11.79", "Nb 2.40 4.48 11.79", "Nb 6.96 0.26 11.78", "Nb 6.96 4.40 11.78", "Nb 0.33 2.33 11.77", "Nb 0.08 6.99 11.76", "Nb 4.67 6.99 11.72", "Nb 7.01 6.99 10.34", "Nb 0.02 4.64 10.31", "Nb 2.36 6.99 10.31", "Nb 0.02 0.01 10.31", "Nb 4.69 0.02 10.27", "Nb 4.69 4.64 10.27", "Nb 7.03 2.33 10.12", "Nb 2.37 2.33 10.06", "Nb 0.01 6.99 8.71", "Nb 4.68 6.99 8.67", "Nb 7.01 9.31 8.62", "Nb 7.01 4.66 8.62", "Nb 2.34 9.28 8.59", "Nb 2.34 4.69 8.59", "Nb 4.66 2.33 8.54", "Nb 0.04 2.33 8.53"]}, "notes_on_the_results": {"doubts": ["It's magnetic in r²SCAN+rVV10 (2.8 μB over all atoms) but hardly or not at all in RPBE, so that may be r²SCAN's known excess of magnetism.", "Of the starting surface: It's magnetic in r²SCAN+rVV10 (4.4 μB over all atoms) but hardly or not at all in RPBE, so that may be r²SCAN's known excess of magnetism."]}, "run_times": ["r²SCAN+rVV10 relaxation of the starting surface in our DFT code, with other functionals' single points (56 atoms): 2,202 s on 32 vCPUs (AMD EPYC).", "r²SCAN+rVV10 relaxations of a gas in our DFT code, with other functionals' single points, 6 runs (1 to 3 atoms): 29 to 966 s each on 8 vCPUs (AMD EPYC, Intel Xeon).", "relaxations with the treatment undone, on the learned potential PET-MAD-S (1.6): 39 s on 32 vCPUs (AMD EPYC 9755).", "r²SCAN+rVV10 relaxations of the surfaces that products leave behind, in our DFT code, with other functionals' single points, 2 runs (55 atoms): 3,825 to 16,988 s each on 32 vCPUs (Intel Xeon 6975P-C, Intel Xeon Platinum 8488C).", "basin hopping on the learned potentials PET-MAD-XS and PET-MAD-S (1.6), 2 runs (58 atoms): 495 to 535 s each on 16 vCPUs (AMD EPYC).", "r²SCAN+rVV10 relaxations of a coverage's candidates in our DFT code, with other functionals' single points (58 atoms): 14,916 s on 32 vCPUs (AMD EPYC)."]}